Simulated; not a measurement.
{"formula": "MnTeO4", "space_group": "P2/c", "property": "band gap and magnetic moments under pressure", "method": {"name": "r²SCAN+U (U = 1.7 eV on Mn), from cells of slightly less and more volume with the shape and atoms relaxed, at 0 K", "program": "dft", "known_error": "In our tests of r²SCAN on nine mostly stiff crystals without moments, the gap's dE/d ln V was on average 1.0 eV from the measured one and its dE/dP 7 meV per GPa, though a soft crystal's error per GPa can be many times that, and those tests say nothing of a magnet's slopes."}, "notes": ["The slopes leave out spin–orbit coupling, which can change them.", "The remaining notes are on the crystal's structure and ground state.", "In our tests on oxides of divalent Mn or Ni, the gap in r²SCAN with a U was mostly too narrow, by up to 1.8 eV.", "r²SCAN+U can choose the wrong magnetic order, or give one to a crystal that really has none."], "values": {"gap_slope_with_pressure_meV_per_GPa": -13.8, "gap_slope_with_log_volume_eV": 1.87, "least_direct_gap_slope_with_log_volume_eV": 1.33, "log_moment_slope_with_log_volume": 0.1, "hydrostatic_bulk_modulus_GPa": 136}, "structure": {"cell": {"a": 4.849, "b": 5.718, "c": 5.123, "beta": 93.62}, "sites": [["Mn", "2e", 0, 0.1578, 0.25], ["Te", "2f", 0.5, 0.6615, 0.25], ["O", "4g", 0.2449, 0.1283, 0.602], ["O", "4g", 0.2881, 0.3974, 0.0619]], "relaxed_in": "r²SCAN+U (U = 1.7 eV on Mn)", "starting_structure": "a calculated one from the Open Quantum Materials Database"}, "ground_state": {"method": "r²SCAN+U", "program": "dft", "energy_above_hull_meV_per_atom": 24, "band_gap_eV": 0.48, "band_gap_with_spin_orbit_eV": 0.49, "magnetic_order": "antiferromagnetic"}, "notes_on_the_results": {"notes": ["With 2% less and more volume (steps of 0.02 in ln V), and the shape and atoms relaxed, in the same magnetic order, the pressure changes by +2.86 and −2.58 GPa, which is a bulk modulus of 136 GPa. Each 1% of volume changes a by 0.36%, b by 0.40% and c by 0.26%, and the angles too.", "The r²SCAN+U gap changes by −37 meV when squeezed and by +38 meV when stretched, so dE/d ln V is 1.87 eV and dE/dP is −13.8 meV per GPa.", "The least direct gap changes by −27 meV when squeezed and by +26 meV when stretched, so its dE/d ln V is 1.33 eV and its dE/dP is −9.7 meV per GPa.", "The integral of the spin density's size, which is 0.81 μB per atom, changes by −0.20% when squeezed and by +0.19% when stretched, so d ln m/d ln V is 0.10."]}, "run_times": {"this_property": ["r²SCAN+U relaxation in a fixed cell, 7 runs (12 atoms, 300 k-points, spin-polarised): from 25 s (1 step) to 51 s (5 steps) on 16 vCPUs (AMD EPYC), summing to 4.8 min.", "r²SCAN+U single point with band energies, 3 runs (12 atoms, 300 k-points, bands at 97 k-points, spin-polarised): 17 to 29 s each on 16 vCPUs (AMD EPYC), summing to 66 s.", "Together these used 94 vCPU-minutes."]}}